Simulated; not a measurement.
{"formula": "La3Sc7Pt4", "space_group": "C2/m", "property": "orbital make-up of the electronic states", "method": {"name": "r²SCAN, with Löwdin's projections of the states", "program": "our DFT code", "known_error": "In our tests on 61 crystals, our DFT code and VASP agreed within 0.05 eV on a centre and 1 point on a share nine times in ten, but another choice of orbitals often changes a share by 10 to 60% of itself, and typically moves a centre by 0.1 eV, or by 0.3 for an early metal's d and 0.7 for a metal's p."}, "notes": ["Our DFT code projects the states on free atoms' orbitals, made orthogonal by Löwdin's method, and our own script averages over energy, so counts and shares are approximate.", "A shell's centre is the mean energy of the middle 80% of its filled states, over all its element's atoms, and its marks are the means around their 10% and 90% points. Its count includes its share of the bonds, so a formally empty shell has one too.", "Energies are from the Fermi level, and states are counted down to −12 eV, or −17 for La 5d and Sc 3d. A shell may have gaps between its marks, so its centre is a mean and needn't be a level. Weight in a distant band can pull a mark far out, and the centre too.", "Densities of states are of both spins, and are converged to about 5%, except beside narrow peaks and in dips. Those at the Fermi level are averaged over about 0.1 eV, so beside a steep edge they take in its tail.", "The rest of the states lies in shells that aren't named, such as most elements' outer s, or in no orbital, as between the atoms. Most metals' empty p shells aren't projected on, so their neighbours' counts and shares take in part of that weight.", "The d shells of La and Sc are wide enough to take in part of the neighbours' states, so their weight in the filled states and at the Fermi level can be too high.", "The f shell of La is empty in the free atom, so its count is mixed in from other states, and its weight in the filled states and at the Fermi level depends much on the projection.", "These states are calculated without spin–orbit coupling, which would split Pt 5d."], "structure": {"cell": {"a": 16.966, "b": 4.645, "c": 10.422, "beta": 126.66}, "sites": [["La", "2a", 0, 0, 0], ["La", "4i", 0.3114, 0, 0.3122], ["Sc", "2c", 0, 0, 0.5], ["Sc", "4i", 0.1652, 0, 0.4235], ["Sc", "4i", 0.3033, 0, 0.9629], ["Sc", "4i", 0.492, 0, 0.7079], ["Pt", "4i", 0.1089, 0, 0.8465], ["Pt", "4i", 0.3357, 0, 0.7211]], "relaxed_in": "r²SCAN", "starting_structure": "a calculated one from the Alexandria database"}, "values": {"filled_shells": {"La 5d": {"electrons_per_atom": 2.5, "centre_eV": -1.64, "lower_mark_eV": -4.3, "upper_mark_eV": -0.2}, "La 4f": {"electrons_per_atom": 0.1, "centre_eV": -1.64, "lower_mark_eV": -3.9, "upper_mark_eV": -0.1}, "Sc 3d": {"electrons_per_atom": 1.8, "centre_eV": -1.57, "lower_mark_eV": -4.1, "upper_mark_eV": -0.2}, "Pt 5d": {"electrons_per_atom": 8.9, "centre_eV": -3.7, "lower_mark_eV": -4.1, "upper_mark_eV": -3.2}}, "states_at_the_fermi_level_per_eV_per_atom": 1.07, "mean_states_per_eV_per_atom_in_ranges_from_the_fermi_level": {"−1.5 to 0 eV": 0.79, "−0.3 to 0 eV": 1.19, "0 to 0.3 eV": 1.11, "0 to 1.5 eV": 1.15}, "shares_at_the_fermi_level_percent": {"Sc 3d": 49, "La 5d": 27, "Pt 5d": 3, "La 4f": 2, "the rest": 18}, "states_at_the_fermi_level_per_eV_per_atom_of_its_element": {"La 5d": 1.36, "La 4f": 0.11, "Sc 3d": 1.05, "Pt 5d": 0.11}}, "ground_state": {"method": "r²SCAN", "program": "our DFT code", "energy_above_hull_meV_per_atom": 80, "magnetic_order": "none"}, "notes_on_the_results": {"notes": ["Within 1.5 eV of the Fermi level the density of states, per eV and atom and averaged over about 0.1 eV, is highest (1.78) at +1.25 eV. Within 1.5 eV of the Fermi level it is lowest (0.46) at −1.10 eV."]}, "run_times": {"this_property": ["Our DFT code, r²SCAN single point with density of states (14 atoms, 9×9×9 k-mesh, 16×16×16 k-mesh for the density of states): 7.0 min on 16 vCPUs (Intel Xeon)."]}}